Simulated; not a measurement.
{"film": "amorphous InGaZnO₄ of low density (5.24 g/cm³)", "defect": "an oxygen vacancy", "method": "Plane-wave PAW DFT in VASP 6.6.1, with the potentials In_d, Ga_d_GW, Zn, O and H, at 450 eV, in a periodic amorphous cell of about 72 metal atoms, made self-consistent at the one k-point (¼, ¼, ¼). Each run begins with a rough one in PBEsol, which in a charged cell gives a BRMIX warning, as it starts from neutral atoms. Every run is a single point at a structure that r²SCAN relaxed in our DFT code, in a cell that a learned potential had quenched. A defect's structure is a minimum from a search about one site. It needn't be the lowest there, nor its charge the stable one. The cell has one defect for about 100 O, and a uniform background cancels any charge. Its O are matched to the perfect film's by the least movement, which also names any vacant site, and a distance from the defect is from the nearest of that site and its H. r²SCAN and LAK are meta-GGAs, and HSE06 is a screened hybrid. A quadrupole coupling, as NMR sees it, is C_Q = eQV_zz/h, where V_zz is the largest principal value in size of the electric field gradient at the nucleus, with the atoms at rest and no spin. η is that tensor's asymmetry, from 0 to 1, and near 1 the sign of C_Q means little. Q is 2.85783 for ²H, −25.58 for ¹⁷O, 772 for ¹¹⁵In, 107 for ⁷¹Ga and 122 for ⁶⁷Zn, in mb (Pyykkö, Mol. Phys. 116, 1328, 2018), the last good to 8%. The cores are frozen, so their polarisation is left out. The atoms described are any H, any hydroxyl's O, the nearest metal to any H on metal and, where electrons are trapped, the nearby metal or pair of metals whose spheres gain most s electrons in r²SCAN. Beside an H, those must also match the metals that hold the electrons in our DFT code. If that leaves no O or no metal, the most changed one is added, which is that within 4 Å whose 1s level the defect moves most, up or down. In, Ga and Zn count as bonded to O within 2.65, 2.35 and 2.5 Å, and to H within 2.45, 2.2 and 2.25, and H to O within 1.3.", "film's_making": "The film is modelled by 8 cubic, periodic and stoichiometric cells of 168 atoms, with no surface and no hydrogen of their own. A learned potential cooled each from a melt, at 10 K/ps from 1,900 to 700 K, in a swollen box that it then released, which left it less dense, with wider voids. r²SCAN relaxed the cells to zero pressure, though a cube keeps a shear stress of about 1 GPa, and aged them: it put a vacancy (neutral, and +2) or a proton at each O, or a hydride beside each metal atom, relaxed, undid that and relaxed again, and kept any form that was over 0.04 eV lower with no O–O or metal–metal bond. A wider search can still find lower ones. A sputtered or ALD film isn't made so, and its structure may differ.", "known_errors": "Against PySCF's r²SCAN with all electrons in 11 small molecules, the gradients at In, Ga and Zn were on average 10 to 12% too small with the usual potentials, and 2 to 4% with semicore ones, which free the next s and p shells. With either they were about 4% too small at O, and 3% too large at H. In four cells of amorphous InGaZnO₄, semicore potentials raised In's by 10%, Ga's by 9% and Zn's by 4%. No value here is corrected for that. In five defects' cells with the usual potentials, a cutoff of 600 eV or four k-points moved an element's in r²SCAN by under 1% on average. No larger cell was tried, and no second code has repeated a film.", "lab_check": "Against seven measured couplings of Zn, Ga and O in crystalline oxides and hydroxides, r²SCAN's median miss was 20%, which misses our bar of 15%, LAK's 20% and HSE06's 18%. r²SCAN's were 20 to 26% too small at three Ga, 43% at the one Zn, and up to 17% too large at three O. With semicore potentials, which we tried afterwards, its median miss was 18%. We found none at In or H, or in a film.", "series": "Quadrupole couplings: oxygen vacancies in amorphous InGaZnO₄ of low density (5.24 g/cm³)", "cell": {"name": "cell 2, site 101", "atoms_with_no_defect": "In24 Ga24 Zn24 O96", "side_Å": 13.11, "film's_density_g/cm³": 5.24}, "charge": "+2", "metals_about_the_vacant_site_in_the_perfect_film": "InGa2Zn", "atoms_within_4_Å_of_the_defect_or_described_below,_by_their_numbers_in_this_cell,_xyz_in_Å": "the vacant site: 0.00 0.00 0.00; O 120: -0.92 -0.21 -1.33; O 133: 0.59 0.28 1.72; Ga 25: -1.14 -0.40 1.49; Ga 32: -0.42 1.54 -1.22; Zn 56: -0.31 -1.94 -0.75; In 13: 2.09 1.16 0.68; O 89: 0.69 2.59 0.00; O 96: -1.37 -2.21 1.11; O 90: -2.64 0.51 0.89; O 113: 1.22 -2.70 0.08; O 109: -1.94 2.55 -1.14; O 157: 0.77 2.08 -2.58; O 163: 3.25 0.94 -0.98; O 159: -1.41 -0.15 3.32; Zn 51: -0.21 1.35 3.42; Zn 71: -2.36 -1.22 -2.61; Zn 62: 2.32 0.88 -2.86; O 100: -1.46 -2.90 -2.01; O 102: -1.17 2.78 2.51", "about_this_form": ["A wider search in r²SCAN has since found a lower form at this site and charge.", "The film doesn't go back once this defect is undone, so its changes include a lasting rearrangement."], "nuclei": [{"nucleus": "¹⁷O of atom 133", "is": "the most changed O within 4 Å", "neighbours_(and_how_many_O_each_metal_has)": "Ga at 1.87 Å (4 O), In at 2.02 Å (4 O), Zn at 2.17 Å (4 O)", "from_the_defect_Å": 1.84, "in_the_perfect_film": "Ga at 1.96 Å (5 O), Zn at 2.00 Å (4 O), In at 2.03 Å (5 O)", "moved_from_there_Å": 1.25, "in_the_perfect_film_in_r²SCAN": {"C_Q_MHz": -3.78, "η": 0.47}, "C_Q_MHz": {"r²SCAN": 5.65, "LAK": 5.34, "HSE06": 5.79}, "η": {"r²SCAN": 0.93, "LAK": 0.92, "HSE06": 0.96}}, {"nucleus": "¹¹⁵In of atom 13", "is": "the most changed metal within 4 Å", "neighbours": "O at 2.02, 2.04, 2.12 and 2.13 Å; nearest metal Ga at 3.17 Å", "from_the_defect_Å": 2.48, "in_the_perfect_film": "O at 2.03, 2.08, 2.09, 2.21 and 2.42 Å; nearest metal Ga at 3.11 Å", "moved_from_there_Å": 0.12, "in_the_perfect_film_in_r²SCAN": {"C_Q_MHz": -319, "η": 0.65}, "C_Q_MHz": {"r²SCAN": -323, "LAK": -319, "HSE06": -347}, "η": {"r²SCAN": 0.27, "LAK": 0.25, "HSE06": 0.26}}], "other_atoms_within_4_Å": {"columns": "the atom (and its neighbours), its distance from the defect in Å, C_Q in MHz in the perfect film in r²SCAN, the same here in r²SCAN, LAK and HSE06, and η here in r²SCAN", "rows": ["O 120 (GaZn2, was InGaZn) 1.63 3.71 5.57 5.27 5.74 0.71", "Ga 25 (4 O) 1.92 15.7 11.4 11.8 12.0 0.68", "Ga 32 (4 O, was 5 O) 2.01 -10.8 23.2 23.3 24.1 0.25", "Zn 56 (4 O) 2.10 31.1 25.9 26.2 -27.2 1.00", "O 89 (InGaZn2) 2.68 1.70 -2.37 -2.34 2.38 0.89", "O 96 (InGaZn2) 2.83 3.26 -3.67 -3.56 -3.76 0.74", "O 90 (InGaZn, was In2GaZn) 2.83 4.22 4.66 4.40 4.79 0.26", "O 113 (In2Zn) 2.97 4.07 4.15 3.84 4.31 0.53", "O 109 (In2Ga, was In3Ga) 3.40 3.34 5.00 4.50 5.32 0.12", "O 157 (GaZn3, was GaZn2) 3.40 -3.35 -1.59 -1.43 -1.73 0.43", "O 163 (In2Zn2) 3.52 -3.54 -4.10 -3.90 -4.32 0.68", "O 159 (Ga2Zn) 3.61 5.35 3.99 3.74 4.17 0.56", "Zn 51 (4 O) 3.69 25.6 27.7 28.2 28.2 0.42", "Zn 71 (4 O) 3.73 16.8 24.0 24.6 24.4 0.17", "Zn 62 (5 O, was 4 O) 3.79 -25.9 -27.5 -27.8 -28.7 0.25", "O 100 (Ga2Zn2, was GaZn2) 3.82 4.11 1.80 1.74 1.84 0.92", "O 102 (In2Zn2) 3.92 2.24 -2.24 -2.11 -2.33 0.76"]}, "run_times": ["r²SCAN ground state, with core levels and field gradients, in VASP, 2 runs (167 to 168 atoms): 746 to 1,088 s each on 16 vCPUs (AMD EPYC).", "LAK ground state, with core levels and field gradients, in VASP (167 atoms): 726 s on 16 vCPUs (AMD EPYC).", "HSE06 ground state, with core levels and field gradients, in VASP (167 atoms): 3,750 s on 16 vCPUs (AMD EPYC)."]}